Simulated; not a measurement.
{"formula": "Na3LiTh2Se6", "space_group": "C2/m", "property": "Bader charges", "method": {"name": "r²SCAN+rVV10, with Bader's analysis of the density", "program": "our DFT code", "known_error": "In our tests on over 100 crystals, our DFT code's and VASP's mean charges of an element differed by 0.01 e in the median, and by about 0.3 e at most, in perchlorates, where our DFT code's match a calculation with all the electrons."}, "notes": ["A Bader charge is not an oxidation state: in a salt it's usually smaller, and in an alloy it also counts how the atoms share the space.", "Our own script averages the atoms' charges, and gives any maximum of the density on a bond between two like atoms of a non-metal or metalloid to those atoms.", "The values leave out spin–orbit coupling.", "The remaining notes are on the crystal's structure and ground state.", "The gap in r²SCAN+rVV10 is typically 20 to 30% too narrow, by our tests."], "values": {"mean_charges_e": {"Na": 0.86, "Li": 0.91, "Th": 2.24, "Se": -1.33}, "mean_basin_volumes_Å3": {"Na": 9.7, "Li": 4.4, "Th": 21.7, "Se": 39.6}}, "structure": {"cell": {"a": 7.294, "b": 12.621, "c": 7.254, "beta": 109.54}, "sites": [["Na", "2a", 0, 0, 0], ["Na", "4g", 0, 0.3368, 0], ["Li", "2d", 0, 0.5, 0.5], ["Th", "4h", 0, 0.1671, 0.5], ["Se", "4i", 0.2407, 0, 0.7367], ["Se", "8j", 0.2478, 0.3311, 0.7362]], "relaxed_in": "r²SCAN+rVV10", "starting_structure": "a calculated one from the Alexandria database"}, "ground_state": {"method": "r²SCAN+rVV10", "program": "our DFT code", "energy_above_hull_meV_per_atom": 9, "magnetic_order": "none"}, "run_times": {"this_property": ["Our DFT code, r²SCAN+rVV10 single point with Bader charges (12 atoms, 5×5×5 k-mesh): 19 s on 16 vCPUs (Intel Xeon)."]}}